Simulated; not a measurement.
{"formula": "SrRhTeO6", "space_group": "P312", "property": "surface energy and band edges", "of": {"face": "(1 0 -1 1)", "terminations": ["2 O, with Rh at 0.49 Å beneath it as cut", "O, with O at 0.15 Å and Te at 0.58 Å beneath it as cut"]}, "method": {"name": "r²SCAN on a slab, with HSE06 for the band edges that are marked so", "program": "dft", "known_error": "Magnets with a gap are untested, and on ten faces of other crystals ionisation energies were on average 0.8 eV too low in r²SCAN and 0.4 eV off in HSE06, and up to 1.7 and 1.1 too low."}, "notes": ["The slab was started in the crystal's magnetic order, and no other was tried at the face.", "The band edges given are the crystal's own.", "The surface stress is rough: in our test on one face of a metal, it went from 0.8 to 1.9 N/m with the mesh and the thickness.", "The moments are sizes, for each element's outermost atoms, however deep those lie. Each is within a sphere whose radius is about 0.4 of its atom's shortest bond, so a change in that bond at the face changes the value by that alone.", "The cut breaks 5.5 Sr–O (2.51 to 2.56 Å), 2.8 Rh–O (2.02 Å) and 2.8 Te–O (1.97 Å) bonds per nm², for the two new faces together.", "The slab's two sides differ, so its energy and stress are their means, and any pair of numbers is in the order of the terminations.", "The slab's atoms weren't shaken in DFT, so any distortion that orders the orbitals at the face may have been missed. In our tests with a U on six faces whose ions have a choice of orbitals, shaking lowered two surface energies, by 12 and 23%.", "The slab is bare and stoichiometric. A learned potential (PET-OMat) chose its cut and starting positions, from which r²SCAN relaxed it, with its middle held. A reconstruction may have been missed.", "The values leave out spin–orbit coupling.", "The remaining notes are on the crystal's structure and ground state.", "The magnetic orders were compared without spin–orbit coupling, which is strong on Rh, and can change which is lowest.", "r²SCAN can choose the wrong magnetic order, or give one to a crystal that really has none."], "caution": "Some of these results are doubtful; see the notes after them.", "structure": {"cell": {"a": 5.209, "c": 5.4}, "sites": [["Sr", "1a", 0, 0, 0], ["Rh", "1d", "1/3", "2/3", 0.5], ["Te", "1f", "2/3", "1/3", 0.5], ["O", "6l", 0.3778, 0.0073, 0.7012]], "relaxed_in": "r²SCAN", "starting_structure": "a calculated one, made by putting other elements into a structure from the Materials Project or the Crystallography Open Database and relaxing it with the learned potential PET-OMat", "slab": {"atoms": 45, "thickness_A": 17.5, "surface_cell": {"a": 5.18, "b": 7.46, "gamma": 110.1}}}, "values": {"mean_surface_energy_J_per_m2": 0.88, "ionisation_energy_eV": [5.53, 5.96], "electron_affinity_eV": [5.21, 5.64], "ionisation_energy_hse06_eV": [7.08, 7.15], "electron_affinity_hse06_eV": [5.29, 5.35], "work_function_eV": [5.34, 5.78], "mean_tensile_surface_stress_averaged_over_directions_N_per_m": 0.1, "outer_atoms_move_out_from_slab_middle_A": [{"O": -0.05}, {"O": -0.08}], "moment_within_spheres_of_topmost_atoms_μB": [{"Rh": 0.66}, {"Rh": 0.38}], "their_moment_within_spheres_in_the_crystal_μB": [{"Rh": 0.51}, {"Rh": 0.51}]}, "ground_state": {"method": "r²SCAN", "program": "dft", "energy_above_hull_meV_per_atom": 9, "magnetic_order": "ferromagnetic", "kind_of_order_is_decided_in_this_method": false}, "notes_on_the_results": {"notes": ["The slab has no gap. That may be because its faces have states of their own or charge passes between them, but also because its d or f electrons have filled other orbitals than in the crystal, so all its values are doubtful.", "HSE06 was run on a mesh that is coarse for a slab with no gap, so its band edges are less sure.", "HSE06 changes the step in potential across the face by 0.5 eV, far more than usual, so its band edges are less sure.", "The remaining notes are on the crystal's structure and ground state.", "The magnetic order is undecided, since the lowest states are too close to rank with confidence.", "A distortion to a lower symmetry strains the crystal by up to 1.4% and shifts atoms by up to 0.05 Å, which is averaged out in the structure that is given.", "Without a U, the gap in r²SCAN of a compound with moments on an open d shell can be several times too narrow."]}, "run_times": {"this_property": ["The learned potential PET-OMat, first guess at the structure, which DFT may not use (9 atoms): 10 s on 4 vCPUs (AMD EPYC).", "The learned potential PET-OMat, screening and relaxations of candidate slabs, 3 runs (at most 96 atoms): from 91 s (1 face) to 7.7 min (13 faces) on 16 vCPUs (AMD EPYC), summing to 11 min.", "r²SCAN single point, 24 runs (spin-polarised): from 18 s (9 atoms, 288 k-points) to 16 min (90 atoms, 55 k-points, cell with vacuum) on 16 vCPUs, summing to 89 min.", "r²SCAN single point (9 atoms, 240 k-points, spin-polarised): 49 s on 4 vCPUs (AMD EPYC).", "r²SCAN relaxation in a fixed cell, 11 runs (spin-polarised, cell with vacuum): from 54 s (27 atoms, 15 k-points, 7 steps) to 13 min (90 atoms, 28 k-points, 8 steps) on 16 vCPUs, summing to 40 min.", "HSE06 single point with band energies (9 atoms, 63 k-points, bands at 6 k-points, spin-polarised): 48 s on 16 vCPUs (Intel Xeon).", "r²SCAN single point with band energies, 2 runs (9 atoms, bands at 1 k-point, spin-polarised): 10 s (63 k-points) and 20 s (180 k-points) on 4 vCPUs (AMD EPYC).", "r²SCAN single point with band energies (54 atoms, 24 k-points, bands at 22 k-points, spin-polarised, cell with vacuum): 2.8 min on 16 vCPUs (Intel Xeon).", "HSE06 single point, 4 runs (spin-polarised, cell with vacuum): from 3.0 min (27 atoms, 12 k-points) to 7.3 min (54 atoms, 8 k-points) on 16 vCPUs, summing to 18 min.", "Together these used 43 vCPU-hours.", "These runs were for 4 cuts of its faces together."]}}